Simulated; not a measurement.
{"material": "A free film of hexagonal (P-3m1) La2O3 with (0001) faces, 8 layers of cations thick, at its crystal's own lattice, bare", "series": ["A free film of hexagonal (P-3m1) La2O3 with (0001) faces, at its crystal's own lattice, bare. What changes is the thickness."], "method": "Plane-wave PAW DFT in VASP 6.6.1, with static nuclei and a 600 eV cutoff, on a neutral periodic film of La8O12 with 14 Å of vacuum and a dipole correction. It was cut from the crystal's r²SCAN+rVV10 structure (indexed on a cell of 3.927, 3.927 and 6.079 Å at 90.0°, 90.0° and 120.0°), with a face of 3.927 × 3.927 Å at 60.0°. Energies are on a 2×4 k-mesh that is shifted off Γ. Levels are on a 4×4 one with Γ, which can miss a band's edge, and so are HSE06's energies, as differences from r²SCAN+rVV10's. One-shot HSE06 is HSE06's energy and levels on r²SCAN+rVV10's orbitals, without self-consistency. There is no vibrational energy, substrate or electrode. The learned potential PET-MAD, with an electrostatic term of ours, relaxed 129 arrangements of a face on 1 cut between the layers of cations, with the inside held, and then 10 whole films. With its steps, r²SCAN+rVV10 relaxed 1 structure. No larger cell was searched, and no other phase unless the film fell into it. Every atom was free, with no symmetry. The other functionals' values are single points on that structure and on its crystal's. By our own marks, a film keeps its phase if at most a twentieth of its middle layers' bonds break, as few are new, and as vectors they lie within 0.35 Å of the crystal's on average. A bond that moves by over 1.2 Å counts as broken.", "known_errors": ["r²SCAN+rVV10's bare surface energies, as means over Wulff shapes, against 17 measured on oxides, nearly all by calorimetry on powders: 28% off on average (our mark is 25%), and 7 are too large in size; the changes between them are 79% off (mark 50%), and 37 of 49 go the right way. This missed our marks. The measurements disagree too: monoclinic ZrO2 has 3.45 J/m² by its heat of solution (Radha et al., 2009), and 1.93 by that of adsorbing water (Drazin and Castro, 2015).", "r²SCAN+rVV10's shifts of the outer atoms, against 18 from diffraction on TiO2, Al2O3, MgO and ZnO: 64% off on average (our mark is 40%), and 12 are too large in size; 16 of 18 have the right sign. This missed our marks.", "The crystals' ionisation energies in HSE06, one-shot or self-consistent, against 9 from photoemission on oxides and GaN: 7% off on average (our mark is 10%), and 3 are too large in size; the changes between them are 71% off (mark 50%), and 24 of 27 go the right way. This missed our marks.", "A search with twice the effort, from another seed, found a lower form, by over 0.02 J/m², in 0 of 40 bare films that keep their phase. The largest gain was 0.00 J/m², or 0% of their mean surface energy.", "The records give the forms so found, but a film with no such start may have missed as much.", "In PBEsol, Quantum ESPRESSO's energies for each area differ from VASP's by 1.1% on average, in 82 of our bare films.", "On average over the 28 of our bare La2O3 films that had both, one-shot HSE06 differs from self-consistent HSE06 by 0.1% in the energy for each area, +0.13 eV (+2.4%) in the ionisation energy and +0.15 eV (+3.5%) in the gap."], "thickness_at_the_crystal's_density_nm": 2.43, "r²SCAN+rVV10_phase": "Of the 36 bonds that its middle has as cut, it has broken 0, and it has made 0 new. As vectors they lie 0.00 Å from the crystal's. The coordination there is 6.0. So it keeps its phase.", "energies": {"about": "The film's energy over that of its crystal, for the area of its two faces, so it's their mean.", "surface_energy_J_per_m2": {"r²SCAN+rVV10": 0.974, "r²SCAN": 0.79, "PBEsol": 0.794, "LDA": 0.968, "one-shot HSE06": 0.719, "HSE06": 0.723, "spread_as_percent_of_the_main_value": 26}, "the_compound's_usual_phase": "hexagonal (P-3m1)", "the_film's_energy_over_that_phase's_crystal_meV_per_cation": {"r²SCAN+rVV10": 203.1, "r²SCAN": 164.6, "PBEsol": 165.5, "LDA": 201.7, "one-shot HSE06": 149.8, "HSE06": 150.8}}, "r²SCAN+rVV10_stress": {"about": "The film's stress beyond its crystal's, as the mean of its two faces. It's positive where a face would shrink, and x is along the cell's first axis.", "surface_stress_N_per_m": {"xx": 3.02, "yy": 3.03, "xy": 0.01}}, "levels_eV": {"the_top's_vacuum_over_the_bottom's": {"r²SCAN+rVV10": 0.0, "r²SCAN": 0.0, "PBEsol": 0.0, "LDA": 0.0, "HSE06": 0.0}, "about_the_edges": "Against the vacuum beside each face. The film's own edges are its last filled and first empty levels, wherever in the film they lie. The crystal's edges are those of the bulk, placed by the mean potential at the middle layers' cations, so they leave out surface states and confinement.", "the_film's_own_edges": {"r²SCAN+rVV10": {"top": {"ionisation_energy": 5.7, "electron_affinity": 1.36}, "bottom": {"ionisation_energy": 5.7, "electron_affinity": 1.36}, "gap": 4.34}, "one-shot HSE06": {"top": {"ionisation_energy": 6.4, "electron_affinity": 0.94}, "bottom": {"ionisation_energy": 6.4, "electron_affinity": 0.94}, "gap": 5.46}, "HSE06": {"top": {"ionisation_energy": 6.32, "electron_affinity": 1.02}, "bottom": {"ionisation_energy": 6.32, "electron_affinity": 1.02}, "gap": 5.3}}, "the_crystal's_edges": {"r²SCAN+rVV10": {"top": {"ionisation_energy": 5.66, "electron_affinity": 1.41}, "bottom": {"ionisation_energy": 5.66, "electron_affinity": 1.41}, "gap": 4.25}, "one-shot HSE06": {"top": {"ionisation_energy": 6.4, "electron_affinity": 0.89}, "bottom": {"ionisation_energy": 6.4, "electron_affinity": 0.89}, "gap": 5.51}, "HSE06": {"top": {"ionisation_energy": 6.29, "electron_affinity": 0.9}, "bottom": {"ionisation_energy": 6.29, "electron_affinity": 0.91}, "gap": 5.38}}}, "r²SCAN+rVV10_structure": {"about": "Coordinations are Hoppe's effective ones, with their weighted bond lengths. An anion's charge is Bader's, with its hydrogens'. A face's anions are those down to 1.2 Å under its outer layer of cations.", "space_group_within_0.05_A": "P-3m1", "its_cut_leaves_two_like_faces": true, "the_crystal": {"coordination": 6.0, "bond_A": 2.45, "bader_charge_e": 2.08, "anions": ["2 O on 4 cations at 2.38 Å, -1.36 e", "1 O on 6 cations at 2.71 Å, -1.43 e"]}, "layers_of_cations_from_the_top": {"coordination": [4.8, 6.0, 6.0, 6.0, 6.0, 6.0, 6.0, 4.8], "bond_A": [2.438, 2.451, 2.45, 2.45, 2.451, 2.451, 2.451, 2.438], "bader_charge_e": [2.08, 2.08, 2.08, 2.08, 2.08, 2.08, 2.08, 2.08]}, "spacings_between_them_A": [2.988, 3.098, 2.985, 3.097, 2.985, 3.098, 2.988], "their_changes_from_the_crystal's_percent": [0.2, 0.1, 0.1, 0.0, 0.1, 0.1, 0.2], "each_face's_anions_and_any_foreign_ones_inside": {"top": ["1 O on 3 cations at 2.35 Å, -1.37 e"], "bottom": ["1 O on 3 cations at 2.35 Å, -1.37 e"]}, "cell_A": [[3.927, 0.0, 0.0], [1.964, 3.401, 0.0], [0.0, 0.0, 36.5]], "fractional_positions": {"O": "0.6664 0.6665 0.8076; 0.9996 0.0002 0.7497; 0.3329 0.3333 0.6911; 0.6663 0.6666 0.6422; 0.9995 0.0001 0.5833; 0.3327 0.3334 0.5244; 0.6661 0.6667 0.4756; 0.9994 0.0002 0.4167; 0.3327 0.3335 0.3578; 0.6661 0.6668 0.3089; 0.9995 0.0001 0.2503; 0.3326 0.3336 0.1924", "La": "0.3329 0.3331 0.7910; 0.6664 0.6665 0.7091; 0.3328 0.3334 0.6242; 0.6662 0.6667 0.5424; 0.3326 0.3335 0.4576; 0.6662 0.6668 0.3758; 0.3326 0.3336 0.2909; 0.6660 0.6670 0.2090"}}, "run_times": ["a crystal's r²SCAN+rVV10 relaxation in VASP, with steps from PET-MAD (5 atoms): 461 s on 8 vCPUs (AMD EPYC).", "a search of the faces with the learned potential PET-MAD, 2 runs (20 atoms): 68 to 100 s each on 16 vCPUs (AMD EPYC).", "a film's r²SCAN+rVV10 relaxation in VASP, with steps from PET-MAD (20 atoms): 543 s on 16 vCPUs (AMD EPYC).", "a film's single points in VASP, in r²SCAN+rVV10, r²SCAN, PBEsol and the LDA, with Bader's charges by critic2 (20 atoms): 587 s on 16 vCPUs (Intel Xeon).", "a film's one-shot HSE06 single point in VASP, after one in r²SCAN+rVV10 (20 atoms): 430 s on 16 vCPUs (AMD EPYC).", "a film's HSE06 single point in VASP, after one in r²SCAN+rVV10 (20 atoms): 9,275 s on 32 vCPUs (Intel Xeon).", "a crystal's single points in VASP, in r²SCAN+rVV10, r²SCAN, PBEsol and the LDA, with Bader's charges by critic2, 2 runs (5 atoms): 153 to 186 s each on 8 vCPUs (AMD EPYC).", "a crystal's one-shot HSE06 single point in VASP, after one in r²SCAN+rVV10, 2 runs (5 atoms): 136 to 155 s each on 8 vCPUs (AMD EPYC).", "a crystal's HSE06 single point in VASP, after one in r²SCAN+rVV10, 2 runs (5 atoms): 1,448 to 2,116 s each on 16 vCPUs (AMD EPYC)."]}